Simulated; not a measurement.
{"formula": "PbBr2", "space_group": "Cmce", "property": "relaxed structure and ground state", "method": {"name": "PBE", "program": "VASP 6.6.1", "in_general": "The crystal is relaxed with density functional theory in VASP, a plane-wave PAW code, using PBE, a GGA functional, with spin. DFT starts from a learned potential's guess (PET-MAD or PET-OMat) where that lies near the starting structure, and from the starting structure too where the guess goes far. A few collinear magnetic orders are tried wherever a moment survives, and the relaxation keeps the starting symmetry unless such an order lowers it. All this is at 0 K, for perfectly ordered crystals, without zero-point energy, spin–orbit coupling, a Hubbard U or long-range dispersion forces. VASP gives the energies, forces and stresses, and our own optimiser moves the atoms and the cell, with the stress corrected for the finite cutoff.", "caveats": ["Spin–orbit coupling, which is left out, may narrow this gap. In our tests on 186 insulators with lead, pooled over methods from PBE and r²SCAN to hybrids and G₀W₀, it took 0.3 eV off the gap in the median, and up to 1.4."]}, "structure": {"cell": {"a": 4.498, "b": 7.777, "c": 14.554}, "sites": [["Pb", "4a", 0, 0, 0], ["Br", "8f", 0, 0.1664, 0.3858]], "relaxed_in": "PBE", "starting_structure": "a measured one from the Crystallography Open Database", "before_relaxation": {"space_group": "Pnma", "cell": {"a": 8.068, "b": 4.767, "c": 9.466}, "sites": [["Pb", "4c", 0.235, 0.25, 0.087], ["Br", "4c", 0.02, 0.25, 0.83], ["Br", "4c", 0.14, 0.25, 0.43]]}}, "values": {"volume_Å3_per_atom": 42.42, "density_g_per_cm3": 4.79, "formation_energy_eV_per_atom": -0.936, "band_gap_eV": 2.66, "least_direct_gap_eV": 2.9, "magnetic_order": "none"}, "measured": ["The calculation began from the structure of COD 9009196 (Wyckoff, Crystal Structures, volume 1, 1963)."], "notes_on_the_results": {"notes": ["Relaxed PbBr₂: space group Cmce, 6 atoms in the primitive cell, 42.42 Å³ per atom, 4.79 g/cm³", "The crystal began in space group Pnma with 12 atoms in the primitive cell, and ended within 0.03 Å of this higher symmetry.", "Neighbours: Pb has 6 Br at 3.08 Å [PbBr₆ octahedron, angles 86 to 94°]. Br has 3 Pb at 3.08 Å.", "The strongest bonds, judged by their lengths, form layers, and the shortest contact between those is Br–Br at 4.55 Å.", "DFT ends in this structure from a learned potential's guess, which lay near the starting structure.", "Formation energy: −0.936 eV per atom, from fcc Pb (space group Fm-3m) and solid Br₂ (space group Cmce).", "Magnetism: no moments survive from a start with parallel spins.", "Band gap (PBE): 2.66 eV, indirect, from a point near k = (0.61, 0, 0) to Γ. The least direct gap is 2.90 eV, at Γ. Spin–orbit coupling, which is left out, may narrow this gap. In our tests on 186 insulators with lead, pooled over methods from PBE and r²SCAN to hybrids and G₀W₀, it took 0.3 eV off the gap in the median, and up to 1.4. Here k is in the reciprocal axes of the conventional cell."]}, "run_times": {"this_calculation": ["VASP, PBE single point, 2 runs (spin-polarised, light settings): 22 s (6 atoms, 24 k-points) and 34 s (12 atoms, 16 k-points) on 16 vCPUs (AMD EPYC).", "The learned potential PET-OMat, finite-difference Hessian to precondition DFT's relaxation, 5 runs: from 8 s (12 atoms) to 11 s (6 atoms) on 4 vCPUs (AMD EPYC), summing to 47 s.", "VASP, PBE relaxation, unconverged (12 atoms, 16 k-points, 26 steps): 10 min on 16 vCPUs (AMD EPYC).", "VASP, PBE relaxation, 4 runs (3 steps): from 40 s (6 atoms, 24 k-points) to 17 min (12 atoms, 48 k-points) on 16 vCPUs, summing to 21 min.", "VASP, PBE single point with band energies (6 atoms, 42 k-points, bands at 116 k-points): 58 s on 16 vCPUs (Intel Xeon).", "Together these used 8.7 vCPU-hours."]}}